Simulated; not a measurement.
{"formula": "Th2B2C3", "space_group": "Pnnm", "property": "Seebeck coefficient against doping and temperature", "of": {"carriers": "electrons"}, "method": {"name": "Boltzmann equation at a constant relaxation time, on r²SCAN's bands with spin–orbit coupling", "program": "The DFT code and BoltzTraP2 26.3.1", "known_error": "In our tests on six undoped semimetals at 300 K, it had the wrong sign in four, and missed the measured coefficients by 9 to 177 μV/K. In later tests with the DFT code on ScAs and WSi₂, whose bands overlap by over 1 eV, it had the right signs, and missed their small coefficients by up to 7 μV/K. Our only test on a doped crystal whose bands overlap by over 0.1 eV in r²SCAN was Cu₃SbSe₄, which is really a semiconductor, and there it missed measured coefficients by up to 340 μV/K. Our checks add no k-points between the lines that a note describes, so a value can occasionally be off by several times what they show, above all where many bands cross near an edge, as in a supercell."}, "notes": ["Each mass is that of one parabolic band with as many electrons and the same conductivity or Seebeck coefficient. Those are of the electrons alone, and count the undoped crystal's own among them.", "The values without an axis are for grains of all orientations side by side.", "While one sign of carrier conducts, the coefficient depends on how the relaxation time changes with energy, and not on its length. The second set of values has scattering in proportion to the density of states, which in doped crystals missed measurements by more, nearly always falling short, and sometimes had the wrong sign. Among undoped semimetals it had the measured sign in CoSi, NbP, NbAs, TaAs and ScAs, but on r²SCAN's bands not in Fe₂VAl.", "Doping only moves the Fermi level in the static crystal's bands, which is crude at 10²¹ per cm³. Phonon drag and polarons are left out, and whether the crystal can be so doped or so heated isn't calculated."], "caution": "Some of these results are doubtful; see the notes after them.", "structure": {"cell": {"a": 3.997, "b": 13.129, "c": 3.66}, "sites": [["Th", "4g", 0.3571, 0.3562, 0], ["B", "4g", 0.3311, 0.0515, 0], ["C", "2a", 0, 0, 0], ["C", "4g", 0.3915, 0.1666, 0]], "relaxed_in": "r²SCAN", "starting_structure": "a calculated one from the Open Quantum Materials Database"}, "values": {"net_doping_per_cm3": [1e+18, 1e+19, 1e+20, 1e+21], "seebeck_coefficient_microvolt_per_K": {"300 K": [-18, -18, -18, -15], "600 K": [-28, -28, -28, -27], "900 K": [-33, -33, -33, -35]}, "seebeck_coefficient_with_scattering_by_density_of_states_microvolt_per_K": {"300 K": [-15, -15, -14, -10], "600 K": [-27, -27, -26, -23], "900 K": [-33, -33, -33, -32]}, "seebeck_coefficient_by_axis_microvolt_per_K": {"a": {"300 K": [-18, -18, -18, -15], "600 K": [-29, -29, -29, -26], "900 K": [-34, -34, -34, -34]}, "b": {"300 K": [-12, -12, -12, -11], "600 K": [-12, -13, -14, -19], "900 K": [-3, -3, -5, -18]}, "c": {"300 K": [-19, -19, -19, -17], "600 K": [-30, -30, -30, -32], "900 K": [-37, -37, -38, -42]}}, "conductivity_over_relaxation_time_1e18_per_ohm_m_s": {"300 K": [170, 170, 170, 200], "600 K": [170, 170, 180, 200], "900 K": [180, 180, 180, 200]}, "conductivity_over_relaxation_time_by_axis_1e18_per_ohm_m_s": {"a": {"300 K": [340, 340, 350, 400], "600 K": [340, 340, 350, 400], "900 K": [350, 350, 360, 400]}, "b": {"300 K": [36, 36, 37, 41], "600 K": [38, 38, 38, 41], "900 K": [40, 40, 41, 43]}, "c": {"300 K": [140, 140, 140, 160], "600 K": [140, 140, 140, 160], "900 K": [150, 150, 150, 170]}}, "undoped_seebeck_coefficient_microvolt_per_K": {"300 K": -18, "600 K": -28, "900 K": -33}, "undoped_seebeck_coefficient_with_scattering_by_density_of_states_microvolt_per_K": {"300 K": -15, "600 K": -27, "900 K": -33}, "undoped_seebeck_coefficient_by_axis_microvolt_per_K": {"a": {"300 K": -18, "600 K": -29, "900 K": -34}, "b": {"300 K": -12, "600 K": -12, "900 K": -3}, "c": {"300 K": -19, "600 K": -30, "900 K": -37}}, "undoped_conductivity_over_relaxation_time_1e18_per_ohm_m_s": {"300 K": 170, "600 K": 170, "900 K": 180}, "undoped_conductivity_over_relaxation_time_by_axis_1e18_per_ohm_m_s": {"a": {"300 K": 340, "600 K": 340, "900 K": 350}, "b": {"300 K": 36, "600 K": 38, "900 K": 40}, "c": {"300 K": 140, "600 K": 140, "900 K": 150}}, "undoped_carriers_of_each_sign_per_cm3": {"300 K": 1.4e+21, "600 K": 1.5e+21, "900 K": 1.6e+21}, "fermi_level_above_the_conduction_band_bottom_eV": {"300 K": [0.47, 0.47, 0.48, 0.55], "600 K": [0.47, 0.47, 0.48, 0.55], "900 K": [0.47, 0.47, 0.48, 0.55]}, "conductivity_mass_in_electron_masses": {"300 K": [0.34, 0.34, 0.34, 0.38], "600 K": [0.36, 0.36, 0.36, 0.39], "900 K": [0.38, 0.38, 0.38, 0.4]}, "seebeck_mass_in_electron_masses": {"300 K": [1.4, 1.4, 1.4, 1.3], "600 K": [1.4, 1.4, 1.4, 1.3], "900 K": [1.4, 1.4, 1.4, 1.3]}, "highest_power_factor_over_relaxation_time_1e10_W_per_m_K2_s": {"300 K": 5.4, "600 K": 15, "900 K": 25}, "doping_at_that_power_factor_per_cm3": {"300 K": 9e+19, "600 K": 8e+20, "900 K": 1e+21}, "seebeck_coefficient_at_that_power_factor_microvolt_per_K": {"300 K": -18, "600 K": -28, "900 K": -35}, "overlap_of_these_bands_eV": 0.97}, "ground_state": {"method": "r²SCAN", "program": "dft", "energy_above_hull_meV_per_atom": 0, "magnetic_order": "none"}, "notes_on_the_results": {"notes": ["The undoped crystal's own electrons and holes change the coefficient by 10 μV/K or more up to 10²¹ per cm³ at 300 K, up to 10²¹ at 600 K and up to 10²¹ at 900 K, and the second set's often at heavier doping and lower temperature too. Those values hang on the overlap, and on giving electrons and holes the same relaxation time. r²SCAN can close a real gap. HSE06 gives these bands no gap.", "The bands have an overlap of 0.97 eV, against an overlap of 0.97 eV without spin–orbit coupling. A narrow gap or an overlap can change much with the method, and these results with it. r²SCAN puts empty f bands too low and filled ones too high, so these results would be unreliable if the narrow f bands of Th lay near a band edge, which this calculation doesn't tell.", "The sums count the calculated bands' states within 1.2 eV of the band edges, with BoltzTraP2's limit on the Fermi function's argument (fd._FD_XMAX) set to 60. For the second set, our script finds the mean squared velocity at each energy in bins of 0.005 meV, on up to eight randomly shifted k-meshes.", "BoltzTraP2 interpolated the bands from 2,345 k-points that symmetry leaves distinct, and misses further points in and around the overlap by about 3 meV. The crystal's lattice planes lie up to 13.1 Å apart, so each k-point near a band edge was put on a line of 16 across the zone, at right angles to those planes. As a check, the sums were repeated with lines of half as many, and with a Fourier series that is smoother from one line to the next, and on a coarser mesh of the interpolated bands, each time with other random shifts. That changes the given tables of Seebeck coefficients and conductivities by 4% or less, with a coefficient's size taken as at least 86 μV/K and at most 500.", "If the real crystal has a gap, even HSE06 may leave it too narrow or closed, since the structure was relaxed without one, which can move the bonds that set it.", "The undoped values hang on the overlap, and the coefficient above all on the assumption that electrons and holes have the same relaxation time.", "The highest power factor is sought among the dopings of 10¹⁷ to 10²¹ per cm³ that give the coefficient the carriers' own sign, and leave the Fermi level within 0.5 eV of the overlap. At 900 K it is still rising at one of those limits. At 300, 600 and 900 K its coefficient is under 100 μV/K in size, so the carriers' own conduction of heat would leave a poor thermoelectric."]}, "run_times": {"this_property": ["r²SCAN+SOC single point with band energies, 4 runs (14 atoms, 288 k-points): from 51 s (bands at 268 k-points) to 88 s (bands at 281 k-points) on 16 vCPUs (Intel Xeon), summing to 4.5 min.", "r²SCAN+SOC single point with band energies, 7 runs (14 atoms, 288 k-points): from 98 s (bands at 219 k-points) to 3.2 min (bands at 220 k-points) on 16 vCPUs (Intel Xeon), summing to 15 min.", "BoltzTraP2, band interpolation and Boltzmann transport, 4 runs (14 atoms, 14 bands): from 70 s to 2.2 min (both of those: 2,345 irreducible k-points) on 4 vCPUs (AMD EPYC), summing to 6.5 min.", "Together these used 5.7 vCPU-hours."]}}